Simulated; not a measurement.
{"formula": "Ta2FePtSn2", "space_group": "I-42d", "property": "refractive index and optical absorption", "method": {"name": "r²SCAN by independent particles, moved to HSE06's gap, without excitons, local fields, phonons or spin–orbit coupling", "program": "dft", "known_error": "In our tests on 54 crystals with direct gaps over 1.2 eV, it missed the refractive index measured below the gap by 3% on average, while Abbe numbers were about a quarter too high, and absorption near the edge was often only half the measured."}, "notes": ["If p, d or f levels of Pt form a band edge, spin–orbit coupling mixes them, which can brighten a weak or forbidden transition, though not one that parity forbids.", "The onsets share the error of HSE06's gap. In our tests on eight compounds of Cr, Fe, Co or Ni without moments, HSE06's gap was always wider than the measured one, by 0.5 to 2.3 eV, about as much as it lay above plain r²SCAN's.", "The remaining notes are on the crystal's structure and ground state.", "r²SCAN puts the magnetic metals Cr, Fe and Co too low in energy beside many of their compounds, so one that has been made can seem unstable, most of all where that element is among its competing phases.", "In an intermetallic compound, boride, carbide or silicide of a transition metal, the gap in r²SCAN can be too wide as well as too narrow."], "caution": "Some of these results are doubtful; see the notes after them.", "structure": {"cell": {"a": 6.107, "c": 12.094}, "sites": [["Ta", "8d", 0.2348, 0.25, 0.125], ["Fe", "4a", 0, 0, 0], ["Pt", "4b", 0, 0, 0.5], ["Sn", "8d", 0.7638, 0.25, 0.125]], "relaxed_in": "r²SCAN", "starting_structure": "a calculated one from the Open Quantum Materials Database"}, "values": {"refractive_index_at_long_wavelengths": 4.19, "electronic_permittivity": 17.6, "refractive_index_at_589_nm": 5.79, "refractive_index_at_589_nm_by_polarisation": {"across c": 5.85, "along c": 5.67}, "birefringence_at_long_wavelengths": 0.026, "birefringence_at_589_nm": 0.183, "abbe_number": null, "onset_of_direct_absorption_at_1_per_μm_eV": 2.15, "onset_above_band_gap_eV": 0.74, "onset_of_direct_absorption_at_10_per_μm_eV": 2.23, "direct_absorption_at_589_nm_per_μm": 0.46, "efficiency_of_an_ideal_solar_cell_0.5_μm_thick_by_direct_absorption_percent": 13.9}, "ground_state": {"method": "r²SCAN", "program": "dft", "energy_above_hull_meV_per_atom": 9, "magnetic_order": "none"}, "notes_on_the_results": {"notes": ["Every transition is moved up by 0.44 eV, which makes the least direct gap 1.57 eV, as in HSE06. The band gap in HSE06 is 1.41 eV, and without phonons nothing is absorbed between the two.", "The transition across r²SCAN's least direct gap, at Γ, is weak: its Kane energy 2|p|²/m is 0.13 eV, as a mean over polarisations (0.00 across c and 0.40 along c). The first transition at that point whose mean Kane energy is 1 eV or more lies 0.80 eV higher.", "Direct absorption that is under 1 per μm, but can still matter in a thick piece, begins at the least direct gap of 1.57 eV.", "The polarisations' onsets lie close together: their spread, from where one reaches 1 per μm to where all do, is 0.02 eV.", "Up to 9 eV, the mean ε₂, smoothed, has peaks of 36 at 2.6 eV and 13 at 5.7 eV.", "Light of 589 nm lies above the direct gap, so the index there is the real part of a complex one, which we haven't tested and which can change fast with the wavelength. The mean index rises by 1.0176 from 656 to 486 nm, for an Abbe number of 4.7, which doesn't count, since the crystal absorbs at or near those wavelengths.", "Sunlight (AM1.5G) offers 32.3 mA/cm² above the band gap of 1.41 eV, of which a film 500 nm thick on a mirror, with no reflection at its front, absorbs 13.8 by direct transitions. With only the radiative loss of a perfect absorber with that gap, a film's efficiency would be 13.9%.", "Spin–orbit coupling, which is left out, narrows the least direct gap by 0.06 eV, and may move the onsets by as much.", "The remaining notes are on the crystal's structure and ground state.", "The crystal lies 9 meV per atom above another structure of this formula, one from our own calculations in space group R3m."]}, "run_times": {"this_property": ["HSE06 single point with band energies (12 atoms, 75 k-points, bands at 5 k-points): 63 s on 16 vCPUs (AMD EPYC).", "r²SCAN single point with independent-particle optics, 2 runs (12 atoms, 75 k-points): 27 s (1 k-point for the optics, 57 empty bands) and 5.4 min (85 empty bands) on 4 vCPUs (AMD EPYC).", "Together these used 40 vCPU-minutes."]}}